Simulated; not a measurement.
{"formula": "ZnInGaO4", "space_group": "R3m", "property": "point defect", "of": {"defect": "N on O's site", "site": ["O", "3a", 0, 0, 0.0977]}, "method": {"name": "DD-RSH-CAM supercell at one k-point, with the atoms relaxed from where r²SCAN left them after a search in PBEsol, and corrected for its size", "program": "VASP 6.6.1, with our DFT code for the band gap and the permittivities, and pydefect 0.10.1 for the correction", "known_error": "Four deep acceptors' levels were 0.4 to 1.2 eV deeper than measured; those tests had no relaxation in the hybrid."}, "notes": ["Only the nearest neighbours are listed, so longer bonds may be left out. An element's sites are numbered in the order in which the structure lists them.", "In our tests on nine oxides of Zn, Cd or main-group metals, DD-RSH-CAM's gap was always wider than the measured one, by 0.7 eV on average. So this gap may be too wide, and levels may lie nearer one edge or both than is given.", "The remaining notes are on the crystal's structure and ground state.", "The gap of an oxide of Zn, Cd, In or tetravalent Sn in r²SCAN is often half the real one."], "caution": "Some of these results are doubtful; see the notes after them.", "values": {"host_band_gap_eV": 4.47, "stable_charges": [1, 0, -1], "transition_levels": [{"charges": "+1/0", "above_valence_band_eV": 0.62, "below_conduction_band_eV": 3.85}, {"charges": "0/-1", "above_valence_band_eV": 3.58, "below_conduction_band_eV": 0.89}], "capture_of_a_carrier": {"charge_before": -1, "captures": "hole", "zero_phonon_line_eV": 3.58, "relaxation_energy_eV": 1.11, "mean_phonon_energy_meV": 55, "huang_rhys_factor": 20.0, "classical_barrier_to_nonradiative_capture_eV": 1.37, "emission_peak_if_radiative_eV": 2.46, "emission_width_at_300_K_eV": 0.66}}, "structure": {"cell": {"a": 3.311, "c": 25.764}, "sites": [["Zn", "3a", 0, 0, 0], ["In", "3a", 0, 0, 0.2157], ["Ga", "3a", 0, 0, 0.4316], ["O", "3a", 0, 0, 0.0977], ["O", "3a", 0, 0, 0.3553], ["O", "3a", 0, 0, 0.5074], ["O", "3a", 0, 0, 0.9235]], "relaxed_in": "r²SCAN", "starting_structure": "a calculated one from the Materials Project"}, "ground_state": {"method": "r²SCAN", "program": "our DFT code", "energy_above_hull_meV_per_atom": 22, "magnetic_order": "none"}, "notes_on_the_results": {"notes": ["Charges from +1 to −1 were calculated, in a supercell of 63 atoms whose images lie 9.9 Å apart. There, at one mean-value k-point, away from Γ, VASP relaxed 30 defect structures with PBEsol, and then, with r²SCAN, the best at each charge that the defect held. A relaxation stops, often at its first step in the second functional, once it is predicted to gain under 4 meV more in the first or 8 meV in the second, and that gain is counted. One that runs out of steps may have up to 50 meV left. The size correction (after Kumagai and Oba) uses a static permittivity of 9.4 to 13.0 by axis. Each of three sites of O had its own search through the charges. The numbers here are for the site O1, on which the defect costs least in r²SCAN, to within 0.05 eV, at a charge of 0. Of the four sites that O has, only three were calculated.", "VASP then relaxed the perfect cell and three of the defect's structures in DD-RSH-CAM, on the same lattice. The perfect cell's atoms moved by up to 0.02 Å, which gained 0.05 eV, and the defect's structures were given the same moves beforehand. The valence-band top is the perfect cell's highest level, moved by r²SCAN's step from its k-point to the true top. The gap of 4.47 eV is DD-RSH-CAM's by our DFT code on r²SCAN's structure, plus the 0.05 eV by which relaxing widened it at the cell's k-point. DD-RSH-CAM's share of exact exchange falls from 100% at short range to 24% at long range, which is the inverse of the crystal's electronic permittivity, and is half way between at 0.3 Å.", "With r²SCAN, VASP also ran the states that are stable or nearly so in a larger supercell, of 175 atoms whose images lie 12.8 Å apart, but at a charge of +1, a filled level lies too near an empty one there to be sure that it holds its electrons. So they all keep the first cell's energies, of which that state's is less sure than usual.", "As the Fermi level rises through the gap, the defect's charge goes from +1 to 0, then −1. (+1/0) lies 0.62 eV above the valence-band top and 3.85 eV below the conduction-band bottom. (0/−1) lies 3.58 eV above the valence-band top and 0.89 eV below the conduction-band bottom.", "Counting from the valence-band top, the study from r²SCAN's energies, in HSE06's gap of 3.0 eV, has (+1/0) at 0.51 eV; (0/−1) at 2.38 eV. That puts (+1/0) 2.50 eV and (0/−1) 0.63 eV below HSE06's conduction-band bottom.", "At a charge of −1, it has 3 Ga at 1.88 Å and 1 Zn at 2.29 Å, where O had 3 Ga at 1.91 Å. At a charge of 0, with one unpaired electron and 73% of the atoms' spin on one N, it has 3 Ga at 1.94 Å, where O had 3 Ga at 1.91 Å. At a charge of +1, it has 3 Ga at 2.00 Å, where O had 3 Ga at 1.91 Å.", "The defect's own relaxation in DD-RSH-CAM gained 0.56 eV at +1, 0.03 eV at 0 and 0.01 eV at −1.", "At a charge of −1 the defect can capture a hole from the valence-band top, which frees 3.58 eV. The atoms then move, by 2.8 amu^½ Å in mass-weighted distance, and give 1.11 eV to phonons, so the emission peaks at 2.46 eV. Of that relaxation, 0.34 eV is the correction for the cell's size, mostly for the ions' polarisation beyond it. The motion and its forces are only those within the cell. By the forces that set off that motion, the phonons' mean energy is 55 meV, and so the Huang–Rhys factor is 20. That makes the band 0.58 eV wide at half its height in the cold, and 0.66 eV at 300 K. The two states' parabolas cross 1.4 eV up, which is the classical barrier to capture without light. Any error in DD-RSH-CAM's gap passes into these energies. Stiff modes rule the phonons' mean energy, so the Huang–Rhys factor is a lower bound. This hybrid's light wasn't checked against measurement.", "The levels on the other sites are only for information, and are from r²SCAN's energies, counted from HSE06's valence-band top. On O2 it costs 0.72 eV more in mid-gap, and has (+1/0) at 1.07 eV; (0/−1) at 2.00 eV. On O4 it costs 0.94 eV more in mid-gap, and has (+1/0) at 1.07 eV; (0/−1) at 1.69 eV."]}, "run_times": {"this_property": ["Our DFT code, r²SCAN DFPT permittivity and Born charges with their ground state (7 atoms, 256 k-points, 256-point k-mesh for the density and further k-points of its own for the field's response): 12 s on 16 vCPUs (AMD EPYC).", "Our DFT code, RPA@r²SCAN dielectric matrix at one q-point with its ground state (7 atoms, 16 k-points, 732 empty bands, 150 eV screening cutoff): 9 s on 4 vCPUs (AMD EPYC).", "Our DFT code, DD-RSH-CAM single point (7 atoms, 121 k-points): 15 s on 16 vCPUs (AMD EPYC).", "Our DFT code, DD-RSH-CAM's screened stand-in single point with band energies (7 atoms, 121 k-points, bands at 3 k-points): 36 s on 16 vCPUs (AMD EPYC).", "Our DFT code, r²SCAN single point (7 atoms, 121 k-points): 4 s on 4 vCPUs (AMD EPYC).", "Our DFT code, HSE06 single point with band energies (7 atoms, 121 k-points, bands at 3 k-points): 31 s on 16 vCPUs (AMD EPYC).", "Our DFT code, r²SCAN single point with band energies (7 atoms, 432 k-points, bands at 4 k-points): 5 s on 4 vCPUs (AMD EPYC).", "Our DFT code, r²SCAN DFPT Γ-point phonons, permittivity and Born charges with their ground state (7 atoms, 256 k-points, 256-point k-mesh for the density and further k-points of its own for the field's response): 15 s on 16 vCPUs (AMD EPYC).", "pydefect, finite-size charge corrections, 44 runs: 1 to 3 s each on 4 vCPUs (AMD EPYC), summing to 1.7 min.", "Its runs, timed or not, include those on the perfect crystal, and the semilocal search for the defect's structures."]}}